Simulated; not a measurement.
{"formula": "UOBr4", "space_group": "I4/m", "property": "orbital make-up of the electronic states", "method": {"name": "r²SCAN+rVV10, with Löwdin's projections of the states", "program": "our DFT code", "known_error": "In our tests on 61 crystals, our DFT code and VASP agreed within 0.05 eV on a centre and 1 point on a share nine times in ten, but another choice of orbitals often changes a share by 10 to 60% of itself, and typically moves a centre by 0.1 eV, or by 0.3 for an early metal's d and 0.7 for a metal's p."}, "notes": ["Our DFT code projects the states on free atoms' orbitals, made orthogonal by Löwdin's method, and our own script averages over energy, so counts and shares are approximate.", "A shell's centre is the mean energy of the middle 80% of its filled states, over all its element's atoms, and its marks are the means around their 10% and 90% points. Its count includes its share of the bonds, so a formally empty shell has one too.", "What a shell has below the lowest energy that is counted, as in the 2s bands of N, O and F, is left out, so its count can be short.", "Energies are from the valence-band top, and states are counted down to −12 eV. A shell may have gaps between its marks, so its centre is a mean and needn't be a level. Weight in a distant band can pull a mark far out, and the centre too.", "In reality the 5f states of U are much changed by spin–orbit coupling and by correlation, which are left out, so their figures are only a rough guide.", "The shares of the highest filled and the lowest empty state are means over any states that are degenerate with them. Those within 0.3 eV can differ, since a flatter band nearby can outweigh that state.", "The rest of the states lies in shells that aren't named, such as most elements' outer s, or in no orbital, as between the atoms. Most metals' empty p shells aren't projected on, so their neighbours' counts and shares take in part of that weight.", "The d shell of U is wide enough to take in part of the neighbours' states, so its weight in the filled states can be too high.", "These states are calculated without spin–orbit coupling, which would split Br 4p.", "The remaining notes are on the crystal's structure and ground state.", "Where empty 5f levels set the gap, that in r²SCAN+rVV10 can be far narrower than a hybrid functional's, and we haven't tested it against measurement.", "With spin–orbit coupling a gap in r²SCAN+rVV10 is usually too narrow, so it needn't be nearer the real one than the gap without."], "values": {"filled_shells": {"U 6d": {"electrons_per_atom": 1.9, "centre_eV": -2.86, "lower_mark_eV": -4.5, "upper_mark_eV": -0.9}, "U 5f": {"electrons_per_atom": 2.6, "centre_eV": -1.72, "lower_mark_eV": -3.7, "upper_mark_eV": -0.6}, "O 2p": {"electrons_per_atom": 4.3, "centre_eV": -3.78, "lower_mark_eV": -5.0, "upper_mark_eV": -2.1}, "Br 4p": {"electrons_per_atom": 5.1, "centre_eV": -1.28, "lower_mark_eV": -2.6, "upper_mark_eV": -0.3}}, "shares_within_0.3_eV_of_the_valence_band_top_percent": {"Br 4p": 97, "U 5f": 1, "O 2p": 1, "the rest": 1}, "shares_within_0.3_eV_of_the_conduction_band_bottom_percent": {"U 5f": 97, "Br 4p": 3}, "shares_of_the_highest_filled_state_percent": {"Br 4p": 93, "O 2p": 5, "the rest": 2}, "shares_of_the_lowest_empty_state_percent": {"U 5f": 100}}, "structure": {"cell": {"a": 9.433, "c": 4.08}, "sites": [["U", "2a", 0, 0, 0], ["O", "2b", 0, 0, 0.5], ["Br", "8h", 0.0729, 0.2694, 0]], "relaxed_in": "r²SCAN+rVV10", "starting_structure": "a calculated one, made by putting other elements into a structure from the Materials Project or the Crystallography Open Database and relaxing it with the learned potential PET-OMat"}, "ground_state": {"method": "r²SCAN+rVV10", "program": "our DFT code", "energy_above_hull_meV_per_atom": 9, "magnetic_order": "none"}, "run_times": {"this_property": ["Our DFT code, r²SCAN+rVV10 single point with density of states (6 atoms, 7×7×7 k-mesh, 15×15×15 k-mesh for the density of states): 17 s on 16 vCPUs (AMD EPYC)."]}}